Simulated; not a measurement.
{"subject": "A step of wet etching: the P–O bond of PO(OH)₂–OSi(OH)₃, attacked in water by H₃O⁺ (hydrolysis), with 3 further water molecules", "context": "The cluster is a free molecule that stands for one site of phosphosilicate glass, with no lattice to hold it. The etchant is met in acid baths. Clusters and etchants are crossed systematically, so this needn't be a workable etch, and one step's rate isn't a film's etch rate.", "cluster_smiles": "O=[P:1](O)(O)[O:2][Si](O)(O)O", "etchant_smiles": "[OH3+:3]", "numbered_atoms": "1 is the centre, 2 leaves it, and 3 or an atom like it attacks. Protons on N, O, S and halogens are free to move, so the names are of the starting forms.", "total_charge": 1, "method": {"search": "A learned potential (OrbMol-v2), with a correction for the solvent that we fitted to DFT, searched at random for the complexes, intermediates and saddles, with protons passing directly or by way of the other molecules. It kept only paths on which the named etchant breaks the named bond, though a water may bind the centre too, and which leave the cluster's other bonds whole. So an attack by another of the molecules, on another bond or on a capping group may be faster. Most of that search ran on a quicker network that we taught to copy the potential, which then refined the lowest. All structures are closed shells, so no path by way of radicals, or of the solid's own electrons and holes, was searched.", "structures_and_vibrations": "B3LYP-D4 in PySCF, in a C-PCM continuum of water with SMD's radii (but at least 2 Å for metals), then converged the lowest candidates, followed each saddle downhill to both its ends by relaxations in short steps, and gave the vibrations, by differences of its forces. Its basis is def2-SVP on H to F, and def2-TZVP on heavier atoms without the main groups' f functions, with diffuse functions on N, chalcogens and halogens. Every structure, vibration and energy here is from DFT or beyond. ", "energies": "Final energies are single points by PySCF, in the def2-TZVPD basis with density fitting, in SMD's continuum of water at 25 °C, with SMD18's radii for Br and I and at least 2 Å for each metal. Elements past Kr have def2's scalar-relativistic core potentials, and there is no other relativity, no spin–orbit coupling and no counterpoise correction. The second continuum is C-PCM, with 1.2 times the van der Waals radii (1.32 Å for H, and at least 2.4 Å for metals) and no surface tensions. The values in a vacuum are on the same structures. There most ions with two or more negative charges don't bind their last electrons, which only the basis holds in. CCSD(T) is a composite estimate of its basis limit in a vacuum, with ωB97M-V's solvation energy added: Hartree–Fock in quadruple zeta, MP2's correlation extrapolated from triple and quadruple zeta (both by PySCF), and Psi4's DLPNO-CCSD(T) less its local MP2 in triple zeta, with its normal cut-offs, but for a tight one on pairs and looser ones on triples. The bases are jun-cc-pV(n+d)Z for H, B to F and Al to Cl, cc-pwCVnZ for the d block, and aug-cc-pwCVnZ less its highest diffuse shell for the heavier p block, with core potentials from Cu on. The d block's outer cores and the heavier p block's d shells are correlated, and other cores are frozen. On 14 small reactions of ours, the local approximation was 0.014 eV (0.6% of their mean size) from canonical CCSD(T) on average, and at most 0.04 eV (3%), and bound every complex a little too weakly.", "charges_and_bond_orders": "Charges, Wiberg's bond orders (both in intrinsic atomic orbitals) and frontier levels are ωB97M-V's in SMD. Atoms are numbered by their lines in that point's own structure, and angles are in degrees.", "free_energies": "A free energy adds to each method's energy the zero-point and thermal terms of a rigid rotor and harmonic oscillator, with Grimme's free-rotor entropy for soft modes, at 1 mol/L. Each state is the lowest arrangement that was found for it, with no symmetry number or entropy of conformers, so values are for one bond. Changes of conformer and of hydrogen bonds, the moves of protons away from an intermediate's centre or within the reactants' and products' complexes, and a metal's uptake of water are all taken to be fast.", "barriers_and_rates": "The barrier is the largest rise in free energy along the path, from the separate reactants, their complex, or any intermediate that is reached before that rise's top. B3LYP-D4, with estimated thermal terms, judges which minima off the path are so reached. But where such a minimum seemed deep enough to raise the barrier, and its way in lay within about 30 kJ/mol of that top, ωB97M-V at 25 °C settles it for all methods. Every method's barrier is along the path that is lowest by ωB97M-V, which needn't be its own lowest. Rates are Eyring's, with no tunnelling or recrossing. The continuum is that of pure water at 25 °C at every temperature, which is a rough stand-in for a hot or concentrated bath, and its own entropy is counted in the energy. Bringing molecules together costs a gas's entropy here, so a barrier from the separate reactants probably grows too fast with temperature, by roughly 15 kJ/mol in 100 K, and these rates give no reliable activation energy."}, "known_errors": "These calculations missed their check against measurements, in every method. On 31 measured rates of molecules in water, ωB97M-V's barriers are 13 kJ/mol (17%) off on average, which is over a hundredfold in rate. It orders 49 of 53 clearly different pairs of molecules' rates rightly, but its differences are about as far off as the measured ones are large. Against 19 etch rates of Si, Ge and their compounds, each taken as one site's barrier, it's 27 kJ/mol (30%) off, and orders only 16 of 21 clear pairs rightly, so it doesn't predict selectivities. Its 22 activation energies are 30 kJ/mol (51%) too low on average. No molecule tested an oxidation, fluoride's attack on Si, or any bond of Si or Ge but Si–O, and nothing tested HfO₂, ZrO₂, a low-k film or any III–V compound but AlN. For 11 hydrolyses on phosphorus, ωB97M-V's barriers are 12 kJ/mol (12%) off on average. H₃O⁺ has to stay beside the bond, and one of its own few waters attacks, so its barrier is probably higher than in a bath. Water's own path also runs in such a bath, so a barrier above water's doesn't mean that this etchant slows the step. In our own tests, three new searches in place of the one, with an earlier and less thorough way of following them up, moved 102 barriers by 4 kJ/mol (6%) on average, 13 of them by over 10, and by at most 26. Converging and vibrating the structures again in a triple-zeta basis on every atom moved 21 smaller cases' barriers by 1.2 kJ/mol (1.4%) on average, and by at most 4. The forces leave out the grid's response. Adding it, on a finer grid, moved 34 structures' free energies by 0.3 kJ/mol on average (0.4% of a typical barrier), and by at most 3.", "separate_reactants": {"about": "The zero of every level is the cluster alone at 1 mol/L, and the etchant together with its waters at 1 mol/L, each in the continuum.", "cluster": {"centre": "P2", "centre's_charge": 2.28, "centre's_neighbours": [{"atoms": "P2–O5", "group": "O(Si), which leaves", "length_ang": 1.571, "bond_order": 0.75, "charge": -0.98, "hydrogen_bonds_accepted": 0}, {"atoms": "P2–O1", "group": "OH", "length_ang": 1.581, "bond_order": 0.79, "charge": -0.85, "hydrogen_bonds_accepted": 0, "angle_from_the_leaving_atom": 106}, {"atoms": "P2–O3", "group": "O", "length_ang": 1.468, "bond_order": 1.23, "charge": -1.06, "hydrogen_bonds_accepted": 0, "angle_from_the_leaving_atom": 115}, {"atoms": "P2–O4", "group": "OH", "length_ang": 1.585, "bond_order": 0.77, "charge": -0.85, "hydrogen_bonds_accepted": 0, "angle_from_the_leaving_atom": 101}], "highest_filled_eV": -11.441, "lowest_empty_eV": 0.511}, "etchant_with_its_waters": {"molecules": "H₃O⁺ + 3 H₂O", "highest_filled_eV": -12.24, "imaginary_modes_counted_as_real_per_cm": ["30i"]}}, "mechanism": "associative: the centre takes a new group, and the bond breaks afterwards", "lowest_path_found": [{"point": "the reactants' complex", "molecules": "SiH₅PO₇ + H₃O⁺ + 3 H₂O", "energy_without_thermal_terms_by_ωB97M-V_kJ_per_mol": -66.9, "centre": "P2", "centre's_charge": 2.29, "centre's_neighbours": [{"atoms": "P2–O5", "group": "O(Si), which leaves", "length_ang": 1.57, "bond_order": 0.74, "charge": -0.98, "hydrogen_bonds_accepted": 0}, {"atoms": "P2–O1", "group": "O", "length_ang": 1.485, "bond_order": 1.13, "charge": -1.03, "hydrogen_bonds_accepted": 1, "angle_from_the_leaving_atom": 110}, {"atoms": "P2–O3", "group": "OH", "length_ang": 1.572, "bond_order": 0.81, "charge": -0.86, "hydrogen_bonds_accepted": 0, "angle_from_the_leaving_atom": 106}, {"atoms": "P2–O4", "group": "OH", "length_ang": 1.554, "bond_order": 0.85, "charge": -0.86, "hydrogen_bonds_accepted": 0, "angle_from_the_leaving_atom": 107}]}, {"point": "saddle 1", "what": "Between the two ends of its descents, P2–O11 forms and H20 moves from O11 to O1.", "unstable_mode_per_cm": "316i", "that_mode_mostly_changes": ["O13–H26"], "free_energy_at_25_C_kJ_per_mol": {"ωB97M-V": 105.5, "PBE0-D3(BJ)": 102.6, "r²SCAN-D4": 98.7, "LC-ωPBE-D3(BJ)": 105.3, "ωB97M-V in C-PCM": 106.8}, "energy_without_thermal_terms_by_ωB97M-V_kJ_per_mol": 32.2, "note": "By ωB97M-V, with the thermal terms, it lies under a neighbouring minimum, and so is no barrier from that side.", "centre": "P2", "centre's_charge": 2.25, "centre's_neighbours": [{"atoms": "P2–O5", "group": "O(Si), which leaves", "length_ang": 1.57, "bond_order": 0.79, "charge": -0.96, "hydrogen_bonds_accepted": 0}, {"atoms": "P2–O1", "group": "OH", "length_ang": 1.59, "bond_order": 0.81, "charge": -0.81, "hydrogen_bonds_accepted": 0, "angle_from_the_leaving_atom": 121}, {"atoms": "P2–O3", "group": "OH", "length_ang": 1.592, "bond_order": 0.81, "charge": -0.82, "hydrogen_bonds_accepted": 0, "angle_from_the_leaving_atom": 117}, {"atoms": "P2–O4", "group": "OH", "length_ang": 1.642, "bond_order": 0.7, "charge": -0.86, "hydrogen_bonds_accepted": 0, "angle_from_the_leaving_atom": 93}, {"atoms": "P2–O11", "group": "OH₂", "length_ang": 1.865, "bond_order": 0.45, "charge": -0.72, "hydrogen_bonds_accepted": 0, "angle_from_the_leaving_atom": 87}], "other_changing_bonds": [{"atoms": "O13–H26", "length_ang": 1.298, "bond_order": 0.34}]}, {"point": "intermediate 1", "what": "an adduct", "molecules": "SiH₇PO₈ + H₃O⁺ + 2 H₂O", "free_energy_at_25_C_kJ_per_mol": {"ωB97M-V": 110.4, "PBE0-D3(BJ)": 107.0, "r²SCAN-D4": 104.1, "LC-ωPBE-D3(BJ)": 110.0, "ωB97M-V in C-PCM": 105.2}, "energy_without_thermal_terms_by_ωB97M-V_kJ_per_mol": 26.4, "centre": "P2", "centre's_charge": 2.24, "centre's_neighbours": [{"atoms": "P2–O5", "group": "O(Si), which leaves", "length_ang": 1.667, "bond_order": 0.59, "charge": -1.0, "hydrogen_bonds_accepted": 0}, {"atoms": "P2–O1", "group": "OH", "length_ang": 1.592, "bond_order": 0.82, "charge": -0.85, "hydrogen_bonds_accepted": 0, "angle_from_the_leaving_atom": 92}, {"atoms": "P2–O3", "group": "OH", "length_ang": 1.69, "bond_order": 0.65, "charge": -0.89, "hydrogen_bonds_accepted": 0, "angle_from_the_leaving_atom": 178}, {"atoms": "P2–O4", "group": "OH", "length_ang": 1.631, "bond_order": 0.73, "charge": -0.8, "hydrogen_bonds_accepted": 1, "angle_from_the_leaving_atom": 88}, {"atoms": "P2–O11", "group": "OH", "length_ang": 1.607, "bond_order": 0.79, "charge": -0.83, "hydrogen_bonds_accepted": 0, "angle_from_the_leaving_atom": 89}]}, {"point": "saddle 2", "what": "Between the two ends of its descents, P2–O5 breaks, H15 moves from O4 to O12 and H20 moves from O10 to O5.", "unstable_mode_per_cm": "314i", "that_mode_mostly_changes": ["O5–H20", "O10–H20"], "free_energy_at_25_C_kJ_per_mol": {"ωB97M-V": 123.3, "PBE0-D3(BJ)": 117.8, "r²SCAN-D4": 111.5, "LC-ωPBE-D3(BJ)": 124.4, "ωB97M-V in C-PCM": 120.4}, "energy_without_thermal_terms_by_ωB97M-V_kJ_per_mol": 49.1, "centre": "P2", "centre's_charge": 2.25, "centre's_neighbours": [{"atoms": "P2–O5", "group": "O(Si), which leaves", "length_ang": 2.014, "bond_order": 0.33, "charge": -0.96, "hydrogen_bonds_accepted": 1}, {"atoms": "P2–O1", "group": "OH", "length_ang": 1.568, "bond_order": 0.85, "charge": -0.84, "hydrogen_bonds_accepted": 0, "angle_from_the_leaving_atom": 89}, {"atoms": "P2–O3", "group": "OH", "length_ang": 1.63, "bond_order": 0.71, "charge": -0.87, "hydrogen_bonds_accepted": 0, "angle_from_the_leaving_atom": 173}, {"atoms": "P2–O4", "group": "OH", "length_ang": 1.565, "bond_order": 0.86, "charge": -0.84, "hydrogen_bonds_accepted": 0, "angle_from_the_leaving_atom": 86}, {"atoms": "P2–O11", "group": "OH", "length_ang": 1.591, "bond_order": 0.8, "charge": -0.82, "hydrogen_bonds_accepted": 0, "angle_from_the_leaving_atom": 80}], "other_changing_bonds": [{"atoms": "O5–H20", "length_ang": 1.304, "bond_order": 0.33}, {"atoms": "O10–H20", "length_ang": 1.131, "bond_order": 0.5}]}, {"point": "the products' complex", "molecules": "H₃PO₄ + SiH₄O₄ + H₃O⁺ + 2 H₂O", "free_energy_at_25_C_kJ_per_mol": {"r²SCAN-D4": 8.0}, "energy_without_thermal_terms_by_ωB97M-V_kJ_per_mol": -59.2, "centre": "P2", "centre's_charge": 2.29, "centre's_neighbours": [{"atoms": "P2–O5", "group": "OH(Si), which leaves", "length_ang": 3.722, "bond_order": 0, "charge": -0.9, "hydrogen_bonds_accepted": 1}, {"atoms": "P2–O1", "group": "OH", "length_ang": 1.558, "bond_order": 0.84, "charge": -0.87, "hydrogen_bonds_accepted": 0}, {"atoms": "P2–O3", "group": "OH", "length_ang": 1.571, "bond_order": 0.81, "charge": -0.84, "hydrogen_bonds_accepted": 0}, {"atoms": "P2–O4", "group": "OH", "length_ang": 1.569, "bond_order": 0.82, "charge": -0.86, "hydrogen_bonds_accepted": 0}, {"atoms": "P2–O11", "group": "O", "length_ang": 1.498, "bond_order": 1.07, "charge": -1.0, "hydrogen_bonds_accepted": 2}]}], "barrier": {"range_over_the_methods_kJ_per_mol": 12.9, "that_range_as_percent_of_ωB97M-V's_barrier": 10, "by_ωB97M-V_it_runs": "from the separate reactants to saddle 2", "its_parts_by_ωB97M-V_kJ_per_mol": {"energy_in_a_vacuum": -12.1, "the_continuum": 61.2, "zero_point_energy": 10.9, "thermal_enthalpy": -8.6, "minus_T_times_entropy": 71.9}, "the_same_rise_by_the_structures'_B3LYP-D4_kJ_per_mol": 126.4}, "rates": [{"celsius": 25, "barrier_by_ωB97M-V_kJ_per_mol": 123.3, "log10_of_the_rate_per_second_with_1_mol_per_L_of_etchant": {"ωB97M-V": -8.8, "PBE0-D3(BJ)": -7.8, "r²SCAN-D4": -6.7, "LC-ωPBE-D3(BJ)": -9.0, "ωB97M-V in C-PCM": -8.3}, "log10_of_the_dilute_rate_constant_from_the_separate_reactants_by_ωB97M-V_L_per_mol_s": -8.8}, {"celsius": 80, "barrier_by_ωB97M-V_kJ_per_mol": 135.9, "log10_of_the_rate_per_second_with_1_mol_per_L_of_etchant": {"ωB97M-V": -7.2, "PBE0-D3(BJ)": -6.4, "r²SCAN-D4": -5.5, "LC-ωPBE-D3(BJ)": -7.4, "ωB97M-V in C-PCM": -6.8}}, {"celsius": 160, "barrier_by_ωB97M-V_kJ_per_mol": 154.1, "log10_of_the_rate_per_second_with_1_mol_per_L_of_etchant": {"ωB97M-V": -5.6, "PBE0-D3(BJ)": -5.0, "r²SCAN-D4": -4.2, "LC-ωPBE-D3(BJ)": -5.8, "ωB97M-V in C-PCM": -5.3}}], "net_reaction": {"about": "That bond's reaction with the neutral reagent, between separate molecules in the continuum with no explicit water, each at 1 mol/L but for water, which is pure. Against eight measured equilibria, ωB97M-V's net reactions are 28 kJ/mol (109%) too favourable for the four in which HF replaces a borate's OH, and 6 (47%) off on average for the rest.", "smiles": "O + O=P(O)(O)O[Si](O)(O)O >> O=P(O)(O)O + O[Si](O)(O)O", "free_energy_at_25_C_kJ_per_mol": {"ωB97M-V": -7.4, "PBE0-D3(BJ)": -7.0, "r²SCAN-D4": -8.4, "LC-ωPBE-D3(BJ)": -5.6, "CCSD(T)": -5.8, "ωB97M-V in C-PCM": -5.6}, "energy_without_thermal_terms_by_ωB97M-V_kJ_per_mol": 11.2}, "other_saddles_or_held_points": {"about": "These are the structures' own B3LYP-D4 energies, with no thermal terms, above the reactants' complex. None is on the paths above.", "list": [{"between": ["the reactants' complex", "an intermediate with the bond broken and nothing in its place"], "is_a_saddle": true, "energy_kJ_per_mol": 148.1, "changing_bonds_ang": ["P–O 2.72"]}, {"between": ["the reactants' complex", "the products' complex"], "is_a_saddle": true, "energy_kJ_per_mol": 154.9, "changing_bonds_ang": ["P–O 2.15", "P–O 2.20", "O–H 1.03", "O–H 1.52"]}, {"between": ["the products' complex", "an intermediate with the bond broken and nothing in its place"], "is_a_saddle": true, "energy_kJ_per_mol": 158.2, "changing_bonds_ang": ["P–O 2.62", "O–H 1.78", "O–H 1.23", "O–H 1.19"]}]}, "starts_in_the_search": 8852, "series": ["PO(OH)₂ bound to a bridge, in which what changes is the group that leaves", "PO(OH)₂–OSi(OH)₃ with each etchant"], "structures_ang": {"the separate cluster": ["O -0.582 2.115 -0.240", "P 0.172 1.199 -1.285", "O 1.062 1.993 -2.139", "O -0.923 0.339 -2.044", "O 0.894 0.078 -0.455", "Si 0.481 -0.945 0.788", "O 0.092 -2.417 0.239", "O -0.746 -0.121 1.479", "O 1.769 -1.212 1.728", "H -0.997 1.615 0.496", "H -1.496 0.835 -2.657", "H -0.673 -2.530 -0.346", "H -1.244 -0.471 2.234", "H 2.190 -0.479 2.203"], "the reactants' complex": ["O 1.131 2.098 1.086", "P 0.048 1.121 1.371", "O 0.498 -0.095 2.261", "O -1.160 1.754 2.115", "O -0.492 0.514 0.028", "Si -1.086 -0.732 -0.863", "O -0.117 -1.998 -0.515", "O -2.650 -0.943 -0.521", "O -0.867 -0.385 -2.443", "O 2.283 -1.386 0.726", "O -3.344 0.335 1.813", "O 2.820 0.860 -0.523", "O 1.758 0.676 -2.827", "H 1.245 -0.627 1.861", "H -2.027 1.230 2.066", "H -0.251 -2.852 -0.956", "H -2.997 -0.553 0.320", "H -1.520 0.163 -2.908", "H 1.576 -1.834 0.210", "H 2.926 -2.064 0.985", "H 2.748 -0.057 -0.101", "H -3.537 -0.252 2.564", "H -4.136 0.891 1.713", "H 2.373 0.803 -1.461", "H 2.237 1.451 0.056", "H 1.703 1.539 -3.269", "H 0.835 0.343 -2.788"], "saddle 1": ["O 1.260 -2.020 -0.603", "P 1.148 -0.640 -1.385", "O 1.293 -0.583 -2.969", "O 2.693 -0.219 -1.025", "O 0.541 0.628 -0.685", "Si 0.905 1.631 0.605", "O 1.225 0.698 1.890", "O -0.353 2.635 0.746", "O 2.174 2.600 0.299", "O -0.343 -1.481 2.242", "O -0.603 -1.157 -1.766", "O -2.838 1.588 0.503", "O -2.066 -1.015 0.173", "H 2.174 -0.278 -3.251", "H 3.340 -0.933 -1.147", "H 0.666 -0.100 2.069", "H -1.276 2.281 0.680", "H 3.053 2.197 0.234", "H 0.159 -2.300 2.099", "H 0.500 -2.619 -0.705", "H -2.383 -0.084 0.294", "H -0.990 -0.656 -2.505", "H -3.423 1.732 1.265", "H -3.321 1.948 -0.259", "H -1.490 -1.207 0.957", "H -1.303 -1.069 -0.875", "H -0.743 -1.576 3.122"], "intermediate 1": ["O 0.534 -2.170 -0.179", "P 1.599 -1.041 0.173", "O 2.867 -2.084 -0.226", "O 2.017 0.008 -1.004", "O 0.391 0.025 0.605", "Si -0.324 1.160 1.473", "O -0.459 2.437 0.443", "O -1.779 0.505 1.856", "O 0.471 1.713 2.781", "O 0.121 1.595 -1.991", "O 2.246 -0.856 1.633", "O -2.052 -1.438 -0.129", "O -1.726 -0.020 -2.433", "H 2.660 -2.651 -0.985", "H 2.779 -0.300 -1.524", "H -0.785 3.303 0.732", "H -2.436 1.015 2.355", "H 0.565 1.151 3.566", "H -0.130 2.079 -1.149", "H -0.422 -1.887 -0.113", "H 0.901 1.023 -1.729", "H 3.038 -1.409 1.749", "H -2.195 -0.841 0.638", "H -2.724 -2.134 -0.068", "H -0.681 0.924 -2.197", "H -1.920 -0.532 -1.605", "H -2.555 0.424 -2.674"], "saddle 2": ["O 2.864 -0.201 0.166", "P 1.719 0.279 1.123", "O 2.630 0.299 2.475", "O 0.686 -0.775 1.642", "O 0.515 0.483 -0.478", "Si 0.471 -0.058 -2.016", "O -0.020 1.083 -3.074", "O 2.043 -0.491 -2.281", "O -0.566 -1.291 -2.212", "O -1.456 1.706 0.264", "O 1.393 1.833 1.220", "O -1.261 -1.914 0.316", "O -3.266 -0.112 0.803", "H 2.985 -0.570 2.723", "H -0.041 -1.144 1.046", "H 0.536 1.864 -3.214", "H 2.299 -1.161 -2.933", "H -0.881 -1.695 -1.364", "H -2.075 -1.390 0.516", "H -0.536 1.142 -0.077", "H -2.180 1.045 0.508", "H -1.419 -2.809 0.657", "H 1.791 2.233 2.015", "H 2.664 -0.365 -0.801", "H -4.032 -0.097 0.205", "H -3.638 -0.094 1.701", "H -1.225 2.201 1.069"], "the products' complex": ["O 0.111 2.741 -0.301", "P 0.092 2.245 1.176", "O -0.314 3.561 1.932", "O 1.554 1.953 1.663", "O 0.121 -1.477 1.103", "Si 1.425 -1.567 0.138", "O 1.100 -1.316 -1.455", "O 2.032 -3.051 0.401", "O 2.411 -0.321 0.572", "O -2.445 0.294 -0.468", "O -0.813 1.072 1.399", "O -2.388 -2.191 0.039", "O -0.458 0.888 -2.060", "H -0.325 3.508 2.905", "H 1.936 1.093 1.319", "H 0.764 -2.052 -1.991", "H 2.729 -3.407 -0.171", "H 3.176 -0.101 0.017", "H -2.482 -0.736 -0.332", "H -2.329 -2.773 -0.736", "H -1.931 0.650 0.330", "H -0.243 -0.576 1.298", "H 0.156 0.119 -1.978", "H -0.077 2.047 -1.015", "H -1.494 -2.201 0.446", "H -0.499 1.124 -3.001", "H -1.811 0.474 -1.232"]}, "run_times": ["search by a learned potential (OrbMol-v2) plus a model of solvation (27 atoms): 710 s on 32 vCPUs (AMD EPYC).", "convergence of saddles, with the descents to their ends, by B3LYP-D4 in C-PCM water, in PySCF, 5 runs (27 atoms): 748 to 1,197 s each on 8 vCPUs (AMD EPYC, Intel Xeon).", "relaxation of the lowest candidates by B3LYP-D4 in C-PCM water, in PySCF, 4 runs (14 to 27 atoms): 173 to 457 s each on 8 vCPUs (AMD EPYC, Intel Xeon).", "vibrations by B3LYP-D4 in C-PCM water, in PySCF, 5 runs (27 atoms): 416 to 642 s each on 32 vCPUs (AMD EPYC).", "def2-TZVPD single points in PySCF, in four functionals in SMD water, and in ωB97M-V also in C-PCM and a vacuum, 8 runs (27 atoms): 554 to 748 s each on 8 vCPUs (AMD EPYC, Intel Xeon).", "search by a learned potential (OrbMol-v2) plus a model of solvation, 2 runs (13 to 14 atoms): 189 to 310 s each on 16 vCPUs (AMD EPYC).", "vibrations by B3LYP-D4 in C-PCM water, in PySCF (14 atoms): 196 s on 16 vCPUs (AMD EPYC).", "relaxation of the lowest candidates by B3LYP-D4 in C-PCM water, in PySCF, 4 runs (3 to 13 atoms): 17 to 107 s each on 4 vCPUs (AMD EPYC).", "vibrations by B3LYP-D4 in C-PCM water, in PySCF, 4 runs (3 to 13 atoms): 7 to 149 s each on 4 vCPUs (AMD EPYC, Intel Xeon).", "search by a learned potential (OrbMol-v2) plus a model of solvation, 3 runs (3 to 9 atoms): 10 to 208 s each on 4 vCPUs (AMD EPYC).", "def2-TZVPD single points in PySCF, in four functionals in SMD water, and in ωB97M-V also in C-PCM and a vacuum, 5 runs (3 to 14 atoms): 18 to 249 s each on 4 vCPUs (AMD EPYC, Intel Xeon)."]}